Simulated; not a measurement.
{"series": "On HfF₄(100), one Hf atom takes one OiPr after another", "what_changes": "their number", "about": "These values are gathered from the members' own records, and the series may have further members that aren't given here. A pair of members is compared in the methods that have both. The methods disagree on it if two put it in opposite orders, each by more than any stated margin, and it's otherwise too close to tell if one is within that margin. Signs are counted likewise. A percentage is null where the mean size is within the margin. Agreement between methods doesn't show that they're right.", "quantities": [{"quantity": "the energy to take up the last ligand from its acid, in eV", "methods_and_checks": ["A model of a step in thermal atomic layer etching. Materials and reagents are varied systematically, so this pair needn't be a known or workable etch. Each value is the energy of its equation's right side less the left, so a large positive one is a very unfavourable step. What isn't in square brackets is a gas. Each gas is the one written molecule, though some would condense or form dimers, as those of Al and Ga do strongly. Plane-wave PAW DFT, with no zero-point terms. Learned potentials proposed the structures, r²SCAN+rVV10 converged them, and any other method is a single point on those. RPBE has no dispersion term, so can put a state that dispersion binds, as it does a large adsorbed molecule, far too high. This sort missed our check against the temperatures at which chlorosilanes and TiCl₄ begin to etch fluoride powders, which tests only an order. Over 17 cases, the energy of an atom's whole removal from one flat face in r²SCAN+rVV10 put 28 of 38 like pairs (74%) in the measured order, where the mark was 75% and chance gives 50%. Those cases rest on seven slabs, and no other ligand or sort of surface was tested. With two or more ligands on the atom, one search alone can miss a far lower form. "], "members": [{"member": "1", "note": "[surface] + iPrOH → [Hf with 1 OiPr] + HF. OiPr is isopropoxide.", "r²SCAN+rVV10": -0.17, "HSE06-D3(BJ)": -0.24, "rev-vdW-DF2": -0.15, "RPBE": 0.22, "ωB97M-V": -0.2}, {"member": "2", "note": "[Hf with 1 OiPr] + iPrOH → [Hf with 2 OiPr] + HF. OiPr is isopropoxide.", "r²SCAN+rVV10": 0.1, "HSE06-D3(BJ)": 0.1, "rev-vdW-DF2": 0.13, "RPBE": 0.91, "ωB97M-V": 0.06}, {"member": "3", "note": "[Hf with 2 OiPr] + iPrOH → [Hf with 3 OiPr] + HF. OiPr is isopropoxide. By a learned potential, the surface with 3 OiPr on its Hf atom and 3 F fewer is metastable by about 0.8 eV.", "r²SCAN+rVV10": 0.72, "HSE06-D3(BJ)": 0.73, "rev-vdW-DF2": 0.75, "RPBE": 1.64, "ωB97M-V": 0.62}, {"member": "4", "note": "[Hf with 3 OiPr] + iPrOH → [Hf with 4 OiPr] + HF. With 4 OiPr, the Hf atom has moved 2.8 Å from its site, and is already partly removed. OiPr is isopropoxide. By a learned potential, the surface with 3 OiPr on its Hf atom and 3 F fewer is metastable by about 0.8 eV.", "r²SCAN+rVV10": 0.33, "HSE06-D3(BJ)": 0.1, "rev-vdW-DF2": 0.02, "RPBE": -0.27, "ωB97M-V": 0.3}], "agreement": {"margin": 0.03, "all methods but RPBE": {"on_each_member's_sign": {"agree": 3, "disagree": 0, "too_close_to_tell": 1}, "on_each_pair's_order": {"agree": 5, "disagree": 1}}, "all methods": {"on_each_member's_sign": {"agree": 2, "disagree": 2}, "on_each_pair's_order": {"agree": 4, "disagree": 2}}, "HSE06-D3(BJ) against r²SCAN+rVV10": {"on_each_member's_sign": {"agree": 4, "disagree": 0}, "on_each_pair's_order": {"agree": 5, "disagree": 0, "too_close_to_tell": 1}, "mean_difference": -0.0725, "mean_absolute_difference_as_percent_of_the_mean_size": 23.5, "mean_absolute_difference_in_changes_between_members_as_percent_of_their_mean_size": 27.2}, "rev-vdW-DF2 against r²SCAN+rVV10": {"on_each_member's_sign": {"agree": 3, "disagree": 0, "too_close_to_tell": 1}, "on_each_pair's_order": {"agree": 5, "disagree": 1}, "mean_difference": -0.0575, "mean_absolute_difference_as_percent_of_the_mean_size": 29.5, "mean_absolute_difference_in_changes_between_members_as_percent_of_their_mean_size": 35.5}, "ωB97M-V against r²SCAN+rVV10": {"on_each_member's_sign": {"agree": 4, "disagree": 0}, "on_each_pair's_order": {"agree": 6, "disagree": 0}, "mean_difference": -0.05, "mean_absolute_difference_as_percent_of_the_mean_size": 15.2, "mean_absolute_difference_in_changes_between_members_as_percent_of_their_mean_size": 7.6}, "RPBE against r²SCAN+rVV10": {"on_each_member's_sign": {"agree": 2, "disagree": 2}, "on_each_pair's_order": {"agree": 4, "disagree": 2}, "mean_difference": 0.38, "mean_absolute_difference_as_percent_of_the_mean_size": 206.1, "mean_absolute_difference_in_changes_between_members_as_percent_of_their_mean_size": 171.7}}}, {"quantity": "the energy for the atom to leave with its ligands, in eV", "methods_and_checks": ["A model of a step in thermal atomic layer etching. Materials and reagents are varied systematically, so this pair needn't be a known or workable etch. Each value is the energy of its equation's right side less the left, so a large positive one is a very unfavourable step. What isn't in square brackets is a gas. Each gas is the one written molecule, though some would condense or form dimers, as those of Al and Ga do strongly. Plane-wave PAW DFT, with no zero-point terms. Learned potentials proposed the structures, r²SCAN+rVV10 converged them, and any other method is a single point on those. RPBE has no dispersion term, so can put a state that dispersion binds, as it does a large adsorbed molecule, far too high. This sort missed our check against the temperatures at which chlorosilanes and TiCl₄ begin to etch fluoride powders, which tests only an order. Over 17 cases, the energy of an atom's whole removal from one flat face in r²SCAN+rVV10 put 28 of 38 like pairs (74%) in the measured order, where the mark was 75% and chance gives 50%. Those cases rest on seven slabs, and no other ligand or sort of surface was tested. With two or more ligands on the atom, one search alone can miss a far lower form. "], "members": [{"member": "1", "note": "[Hf with 1 OiPr] → [vacancy] + HfF₃(OiPr).", "r²SCAN+rVV10": 4.15, "HSE06-D3(BJ)": 3.74, "rev-vdW-DF2": 3.16, "RPBE": 0.99, "ωB97M-V": 4.19}, {"member": "2", "note": "[Hf with 2 OiPr] → [vacancy] + HfF₂(OiPr)₂.", "r²SCAN+rVV10": 4.46, "HSE06-D3(BJ)": 3.99, "rev-vdW-DF2": 3.41, "RPBE": 0.61, "ωB97M-V": 4.5}, {"member": "3", "note": "[Hf with 3 OiPr] → [vacancy] + HfF(OiPr)₃. By a learned potential, the surface with 3 OiPr on its Hf atom and 3 F fewer is metastable by about 0.8 eV.", "r²SCAN+rVV10": 4.21, "HSE06-D3(BJ)": 3.67, "rev-vdW-DF2": 3.1, "RPBE": -0.41, "ωB97M-V": 4.31}, {"member": "4", "note": "[Hf with 4 OiPr] → [vacancy] + Hf(OiPr)₄. With 4 OiPr, the Hf atom has moved 2.8 Å from its site, and is already partly removed. By a learned potential, the surface with 4 OiPr on its Hf atom and 4 F fewer is metastable by about 0.2 eV.", "r²SCAN+rVV10": 4.43, "HSE06-D3(BJ)": 4.07, "rev-vdW-DF2": 3.61, "RPBE": 0.53, "ωB97M-V": 4.54}], "agreement": {"margin": 0.03, "all methods but RPBE": {"on_each_member's_sign": {"agree": 4, "disagree": 0}, "on_each_pair's_order": {"agree": 4, "disagree": 1, "too_close_to_tell": 1}}, "all methods": {"on_each_member's_sign": {"agree": 3, "disagree": 1}, "on_each_pair's_order": {"agree": 2, "disagree": 4}}, "HSE06-D3(BJ) against r²SCAN+rVV10": {"on_each_member's_sign": {"agree": 4, "disagree": 0}, "on_each_pair's_order": {"agree": 4, "disagree": 1, "too_close_to_tell": 1}, "mean_difference": -0.445, "mean_absolute_difference_as_percent_of_the_mean_size": 10.3, "mean_absolute_difference_in_changes_between_members_as_percent_of_their_mean_size": 52.2}, "rev-vdW-DF2 against r²SCAN+rVV10": {"on_each_member's_sign": {"agree": 4, "disagree": 0}, "on_each_pair's_order": {"agree": 4, "disagree": 1, "too_close_to_tell": 1}, "mean_difference": -0.992, "mean_absolute_difference_as_percent_of_the_mean_size": 23.0, "mean_absolute_difference_in_changes_between_members_as_percent_of_their_mean_size": 80.9}, "ωB97M-V against r²SCAN+rVV10": {"on_each_member's_sign": {"agree": 4, "disagree": 0}, "on_each_pair's_order": {"agree": 5, "disagree": 0, "too_close_to_tell": 1}, "mean_difference": 0.0725, "mean_absolute_difference_as_percent_of_the_mean_size": 1.7, "mean_absolute_difference_in_changes_between_members_as_percent_of_their_mean_size": 23.5}, "RPBE against r²SCAN+rVV10": {"on_each_member's_sign": {"agree": 3, "disagree": 1}, "on_each_pair's_order": {"agree": 2, "disagree": 3, "too_close_to_tell": 1}, "mean_difference": -3.88, "mean_absolute_difference_as_percent_of_the_mean_size": 90.0, "mean_absolute_difference_in_changes_between_members_as_percent_of_their_mean_size": 385.2}}}, {"quantity": "the energy of the whole removal from this site, in eV", "methods_and_checks": ["A model of a step in thermal atomic layer etching. Materials and reagents are varied systematically, so this pair needn't be a known or workable etch. Each value is the energy of its equation's right side less the left, so a large positive one is a very unfavourable step. What isn't in square brackets is a gas. Each gas is the one written molecule, though some would condense or form dimers, as those of Al and Ga do strongly. Plane-wave PAW DFT, with no zero-point terms. Learned potentials proposed the structures, r²SCAN+rVV10 converged them, and any other method is a single point on those. RPBE has no dispersion term, so can put a state that dispersion binds, as it does a large adsorbed molecule, far too high. This sort missed our check against the temperatures at which chlorosilanes and TiCl₄ begin to etch fluoride powders, which tests only an order. Over 17 cases, the energy of an atom's whole removal from one flat face in r²SCAN+rVV10 put 28 of 38 like pairs (74%) in the measured order, where the mark was 75% and chance gives 50%. Those cases rest on seven slabs, and no other ligand or sort of surface was tested. With two or more ligands on the atom, one search alone can miss a far lower form. "], "members": [{"member": "1", "note": "[surface] + iPrOH → [vacancy] + HfF₃(OiPr) + HF.", "r²SCAN+rVV10": 3.99, "HSE06-D3(BJ)": 3.5, "rev-vdW-DF2": 3.0, "RPBE": 1.22, "ωB97M-V": 3.99}, {"member": "2", "note": "[surface] + 2 iPrOH → [vacancy] + HfF₂(OiPr)₂ + 2 HF.", "r²SCAN+rVV10": 4.4, "HSE06-D3(BJ)": 3.85, "rev-vdW-DF2": 3.39, "RPBE": 1.74, "ωB97M-V": 4.37}, {"member": "3", "note": "[surface] + 3 iPrOH → [vacancy] + HfF(OiPr)₃ + 3 HF.", "r²SCAN+rVV10": 4.87, "HSE06-D3(BJ)": 4.26, "rev-vdW-DF2": 3.83, "RPBE": 2.36, "ωB97M-V": 4.8}, {"member": "4", "note": "[surface] + 4 iPrOH → [vacancy] + Hf(OiPr)₄ + 4 HF.", "r²SCAN+rVV10": 5.42, "HSE06-D3(BJ)": 4.77, "rev-vdW-DF2": 4.36, "RPBE": 3.02, "ωB97M-V": 5.32}], "agreement": {"margin": 0.03, "all methods but RPBE": {"on_each_member's_sign": {"agree": 4, "disagree": 0}, "on_each_pair's_order": {"agree": 6, "disagree": 0}}, "all methods": {"on_each_member's_sign": {"agree": 4, "disagree": 0}, "on_each_pair's_order": {"agree": 6, "disagree": 0}}, "HSE06-D3(BJ) against r²SCAN+rVV10": {"on_each_member's_sign": {"agree": 4, "disagree": 0}, "on_each_pair's_order": {"agree": 6, "disagree": 0}, "mean_difference": -0.575, "mean_absolute_difference_as_percent_of_the_mean_size": 12.3, "mean_absolute_difference_in_changes_between_members_as_percent_of_their_mean_size": 11.3}, "rev-vdW-DF2 against r²SCAN+rVV10": {"on_each_member's_sign": {"agree": 4, "disagree": 0}, "on_each_pair's_order": {"agree": 6, "disagree": 0}, "mean_difference": -1.02, "mean_absolute_difference_as_percent_of_the_mean_size": 21.9, "mean_absolute_difference_in_changes_between_members_as_percent_of_their_mean_size": 5.0}, "ωB97M-V against r²SCAN+rVV10": {"on_each_member's_sign": {"agree": 4, "disagree": 0}, "on_each_pair's_order": {"agree": 6, "disagree": 0}, "mean_difference": -0.05, "mean_absolute_difference_as_percent_of_the_mean_size": 1.1, "mean_absolute_difference_in_changes_between_members_as_percent_of_their_mean_size": 7.1}, "RPBE against r²SCAN+rVV10": {"on_each_member's_sign": {"agree": 4, "disagree": 0}, "on_each_pair's_order": {"agree": 6, "disagree": 0}, "mean_difference": -2.58, "mean_absolute_difference_as_percent_of_the_mean_size": 55.4, "mean_absolute_difference_in_changes_between_members_as_percent_of_their_mean_size": 26.5}}}, {"quantity": "the energy of the whole removal from the bulk crystal, in eV", "methods_and_checks": ["A model of a step in thermal atomic layer etching. Materials and reagents are varied systematically, so this pair needn't be a known or workable etch. Each value is the energy of its equation's right side less the left, so a large positive one is a very unfavourable step. What isn't in square brackets is a gas. Each gas is the one written molecule, though some would condense or form dimers, as those of Al and Ga do strongly. Plane-wave PAW DFT, with no zero-point terms. Learned potentials proposed the structures, r²SCAN+rVV10 converged them, and any other method is a single point on those. RPBE has no dispersion term, so can put a state that dispersion binds, as it does a large adsorbed molecule, far too high. This sort missed our check against the temperatures at which chlorosilanes and TiCl₄ begin to etch fluoride powders, which tests only an order. Over 17 cases, the energy of an atom's whole removal from one flat face in r²SCAN+rVV10 put 28 of 38 like pairs (74%) in the measured order, where the mark was 75% and chance gives 50%. Those cases rest on seven slabs, and no other ligand or sort of surface was tested. With two or more ligands on the atom, one search alone can miss a far lower form. "], "members": [{"member": "1", "note": "[Hf's share of the crystal] + iPrOH → HfF₃(OiPr) + HF.", "r²SCAN+rVV10": 3.07, "HSE06-D3(BJ)": 2.66, "rev-vdW-DF2": 2.29, "RPBE": 0.89, "ωB97M-V": 3.08}, {"member": "2", "note": "[Hf's share of the crystal] + 2 iPrOH → HfF₂(OiPr)₂ + 2 HF.", "r²SCAN+rVV10": 3.48, "HSE06-D3(BJ)": 3.01, "rev-vdW-DF2": 2.67, "RPBE": 1.42, "ωB97M-V": 3.45}, {"member": "3", "note": "[Hf's share of the crystal] + 3 iPrOH → HfF(OiPr)₃ + 3 HF.", "r²SCAN+rVV10": 3.95, "HSE06-D3(BJ)": 3.42, "rev-vdW-DF2": 3.12, "RPBE": 2.04, "ωB97M-V": 3.89}, {"member": "4", "note": "[Hf's share of the crystal] + 4 iPrOH → Hf(OiPr)₄ + 4 HF.", "r²SCAN+rVV10": 4.5, "HSE06-D3(BJ)": 3.92, "rev-vdW-DF2": 3.65, "RPBE": 2.7, "ωB97M-V": 4.41}], "agreement": {"margin": 0.03, "all methods but RPBE": {"on_each_member's_sign": {"agree": 4, "disagree": 0}, "on_each_pair's_order": {"agree": 6, "disagree": 0}}, "all methods": {"on_each_member's_sign": {"agree": 4, "disagree": 0}, "on_each_pair's_order": {"agree": 6, "disagree": 0}}, "HSE06-D3(BJ) against r²SCAN+rVV10": {"on_each_member's_sign": {"agree": 4, "disagree": 0}, "on_each_pair's_order": {"agree": 6, "disagree": 0}, "mean_difference": -0.498, "mean_absolute_difference_as_percent_of_the_mean_size": 13.3, "mean_absolute_difference_in_changes_between_members_as_percent_of_their_mean_size": 12.0}, "rev-vdW-DF2 against r²SCAN+rVV10": {"on_each_member's_sign": {"agree": 4, "disagree": 0}, "on_each_pair's_order": {"agree": 6, "disagree": 0}, "mean_difference": -0.818, "mean_absolute_difference_as_percent_of_the_mean_size": 21.8, "mean_absolute_difference_in_changes_between_members_as_percent_of_their_mean_size": 4.8}, "ωB97M-V against r²SCAN+rVV10": {"on_each_member's_sign": {"agree": 4, "disagree": 0}, "on_each_pair's_order": {"agree": 6, "disagree": 0}, "mean_difference": -0.0425, "mean_absolute_difference_as_percent_of_the_mean_size": 1.3, "mean_absolute_difference_in_changes_between_members_as_percent_of_their_mean_size": 6.9}, "RPBE against r²SCAN+rVV10": {"on_each_member's_sign": {"agree": 4, "disagree": 0}, "on_each_pair's_order": {"agree": 6, "disagree": 0}, "mean_difference": -1.99, "mean_absolute_difference_as_percent_of_the_mean_size": 53.0, "mean_absolute_difference_in_changes_between_members_as_percent_of_their_mean_size": 27.1}}}]}